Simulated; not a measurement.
{"formula": "SrWON2", "space_group": "P1", "property": "electric field gradients and quadrupole couplings", "method": {"name": "r²SCAN", "program": "dft", "known_error": "In our tests on 74 crystals, 83 quadrupole couplings of various elements lay typically 10% from the measured ones, and within 25% four times in five, though small ones can be far off."}, "notes": ["The gradients are for atoms at rest. Vzz is the tensor's principal value of largest size. A coupling is the size of eQVzz/h, for the isotope's tabulated quadrupole moment Q (Stone, IAEA, INDC(NDS)-0833, 2021). A site's number counts its element's sites in the structure's order.", "Spin–orbit coupling is left out, which can move the gradients at and beside W. In our tests it moved some heavy elements' by next to nothing, and Bi's in Bi₂Se₃ by over half."], "caution": "Some of these results are doubtful; see the notes after them.", "structure": {"cell": {"a": 5.653, "b": 8.043, "c": 16.997, "alpha": 90.16, "beta": 90.39, "gamma": 89.94}, "sites": [["Sr", "1a", 0, 0, 0], ["Sr", "1a", -0.0006, 0.5005, 0.998], ["Sr", "1a", 0.0011, 0.9969, 0.6642], ["Sr", "1a", 0.472, 0.4993, 0.1652], ["Sr", "1a", 0.4786, 0.0044, 0.1673], ["Sr", "1a", 0.4926, 0.9925, 0.503], ["Sr", "1a", 0.4946, 0.4958, 0.5061], ["Sr", "1a", 0.5032, 0.0042, 0.8365], ["Sr", "1a", 0.5094, 0.496, 0.8329], ["Sr", "1a", 0.9833, 0.4971, 0.3327], ["Sr", "1a", 0.9868, 0.0009, 0.33], ["Sr", "1a", 0.999, 0.4942, 0.6666], ["W", "1a", 0.0044, 0.7521, 0.4947], ["W", "1a", 0.0121, 0.7604, 0.8378], ["W", "1a", 0.023, 0.2443, 0.8325], ["W", "1a", 0.481, 0.7579, 0.3272], ["W", "1a", 0.4842, 0.2574, 0.3367], ["W", "1a", 0.484, 0.7565, 0.674], ["W", "1a", 0.5055, 0.2601, 0.9941], ["W", "1a", 0.5161, 0.758, 0.9988], ["W", "1a", 0.5246, 0.2437, 0.6667], ["W", "1a", 0.9646, 0.7602, 0.1676], ["W", "1a", 0.9924, 0.2412, 0.4936], ["W", "1a", 0.983, 0.2461, 0.1566], ["O", "1a", -0.0017, 0.4758, 0.1867], ["O", "1a", 0.0105, 0.4778, 0.5175], ["O", "1a", 0.2293, 0.7445, 0.588], ["O", "1a", 0.227, 0.7159, 0.0906], ["O", "1a", 0.2405, 0.2041, 0.584], ["O", "1a", 0.2445, 0.212, 0.2553], ["O", "1a", 0.4582, 0.4781, 0.6585], ["O", "1a", 0.7226, 0.7258, 0.5869], ["O", "1a", 0.7355, 0.2181, 0.2583], ["O", "1a", 0.7443, 0.699, 0.4262], ["O", "1a", 0.7396, 0.7072, 0.7462], ["O", "1a", 0.9752, 0.4838, 0.8399], ["N", "1a", 0.2225, 0.2411, 0.7496], ["N", "1a", 0.2224, 0.7468, 0.9185], ["N", "1a", 0.2215, 0.2466, 0.0873], ["N", "1a", 0.2325, 0.2258, 0.9169], ["N", "1a", 0.2366, 0.7245, 0.4227], ["N", "1a", 0.2472, 0.2407, 0.4208], ["N", "1a", 0.2461, 0.7246, 0.7511], ["N", "1a", 0.2493, 0.7502, 0.2529], ["N", "1a", 0.4756, 0.4852, 0.9962], ["N", "1a", 0.4838, 0.4801, 0.3322], ["N", "1a", 0.4819, 0.9821, 0.0112], ["N", "1a", 0.4991, 0.9802, 0.6749], ["N", "1a", 0.5051, 0.9795, 0.3488], ["N", "1a", 0.7209, 0.2499, 0.7519], ["N", "1a", 0.7242, 0.745, 0.9156], ["N", "1a", 0.726, 0.2516, 0.0911], ["N", "1a", 0.7362, 0.228, 0.9211], ["N", "1a", 0.7366, 0.7163, 0.0863], ["N", "1a", 0.741, 0.2319, 0.5863], ["N", "1a", 0.755, 0.2521, 0.4198], ["N", "1a", 0.7522, 0.7386, 0.255], ["N", "1a", 0.9743, 0.9787, 0.4971], ["N", "1a", 0.9772, 0.9843, 0.8251], ["N", "1a", 0.9776, 0.986, 0.1638]], "relaxed_in": "r²SCAN", "starting_structure": "a calculated one from the Open Quantum Materials Database"}, "values": {"sites": {"Sr1": {"Vzz_1e21_V_per_m2": -0.98, "asymmetry": 0.27, "isotope": "87Sr", "quadrupole_coupling_size_MHz": 7.21, "highest_NQR_line_MHz": 1.19}, "Sr2": {"Vzz_1e21_V_per_m2": 1.8, "asymmetry": 0.82, "isotope": "87Sr", "quadrupole_coupling_size_MHz": 13.3, "highest_NQR_line_MHz": 2.08}, "Sr3": {"Vzz_1e21_V_per_m2": -1.88, "asymmetry": 0.48, "isotope": "87Sr", "quadrupole_coupling_size_MHz": 13.9, "highest_NQR_line_MHz": 2.27}, "Sr4": {"Vzz_1e21_V_per_m2": -1.3, "asymmetry": 0.5, "isotope": "87Sr", "quadrupole_coupling_size_MHz": 9.56, "highest_NQR_line_MHz": 1.56}, "Sr5": {"Vzz_1e21_V_per_m2": -1.73, "asymmetry": 0.29, "isotope": "87Sr", "quadrupole_coupling_size_MHz": 12.7, "highest_NQR_line_MHz": 2.11}, "Sr6": {"Vzz_1e21_V_per_m2": -3.08, "asymmetry": 0.98, "isotope": "87Sr", "quadrupole_coupling_size_MHz": 22.7, "highest_NQR_line_MHz": 3.48}, "Sr7": {"Vzz_1e21_V_per_m2": 2.52, "asymmetry": 0.68, "isotope": "87Sr", "quadrupole_coupling_size_MHz": 18.6, "highest_NQR_line_MHz": 2.98}, "Sr8": {"Vzz_1e21_V_per_m2": -0.73, "asymmetry": 0.47, "isotope": "87Sr", "quadrupole_coupling_size_MHz": 5.36, "highest_NQR_line_MHz": 0.878}, "Sr9": {"Vzz_1e21_V_per_m2": -0.85, "asymmetry": 0.32, "isotope": "87Sr", "quadrupole_coupling_size_MHz": 6.3, "highest_NQR_line_MHz": 1.04}, "Sr10": {"Vzz_1e21_V_per_m2": -2.7, "asymmetry": 0.75, "isotope": "87Sr", "quadrupole_coupling_size_MHz": 19.9, "highest_NQR_line_MHz": 3.16}, "Sr11": {"Vzz_1e21_V_per_m2": -1.07, "asymmetry": 0.34, "isotope": "87Sr", "quadrupole_coupling_size_MHz": 7.92, "highest_NQR_line_MHz": 1.31}, "Sr12": {"Vzz_1e21_V_per_m2": -1.8, "asymmetry": 0.49, "isotope": "87Sr", "quadrupole_coupling_size_MHz": 13.3, "highest_NQR_line_MHz": 2.17}, "W1": {"Vzz_1e21_V_per_m2": 14.7, "asymmetry": 0.28}, "W2": {"Vzz_1e21_V_per_m2": 15.8, "asymmetry": 0.06}, "W3": {"Vzz_1e21_V_per_m2": 19.8, "asymmetry": 0.93}, "W4": {"Vzz_1e21_V_per_m2": -20.7, "asymmetry": 0.94}, "W5": {"Vzz_1e21_V_per_m2": 14.2, "asymmetry": 0.16}, "W6": {"Vzz_1e21_V_per_m2": -23.1, "asymmetry": 0.39}, "W7": {"Vzz_1e21_V_per_m2": -14.2, "asymmetry": 0.31}, "W8": {"Vzz_1e21_V_per_m2": 22.7, "asymmetry": 0.99}, "W9": {"Vzz_1e21_V_per_m2": 17.3, "asymmetry": 0.94}, "W10": {"Vzz_1e21_V_per_m2": 24.7, "asymmetry": 0.52}, "W11": {"Vzz_1e21_V_per_m2": 18.1, "asymmetry": 0.44}, "W12": {"Vzz_1e21_V_per_m2": 16.5, "asymmetry": 0.08}, "O1": {"Vzz_1e21_V_per_m2": 4.85, "asymmetry": 0.25, "isotope": "17O", "quadrupole_coupling_size_MHz": 3.0, "highest_NQR_line_MHz": 0.889}, "O2": {"Vzz_1e21_V_per_m2": 5.1, "asymmetry": 0.19, "isotope": "17O", "quadrupole_coupling_size_MHz": 3.16, "highest_NQR_line_MHz": 0.94}, "O3": {"Vzz_1e21_V_per_m2": 6.39, "asymmetry": 0.03, "isotope": "17O", "quadrupole_coupling_size_MHz": 3.95, "highest_NQR_line_MHz": 1.19}, "O4": {"Vzz_1e21_V_per_m2": 6.1, "asymmetry": 0.09, "isotope": "17O", "quadrupole_coupling_size_MHz": 3.78, "highest_NQR_line_MHz": 1.13}, "O5": {"Vzz_1e21_V_per_m2": 5.1, "asymmetry": 0.38, "isotope": "17O", "quadrupole_coupling_size_MHz": 3.16, "highest_NQR_line_MHz": 0.922}, "O6": {"Vzz_1e21_V_per_m2": 5.03, "asymmetry": 0.31, "isotope": "17O", "quadrupole_coupling_size_MHz": 3.11, "highest_NQR_line_MHz": 0.917}, "O7": {"Vzz_1e21_V_per_m2": 4.63, "asymmetry": 0.1, "isotope": "17O", "quadrupole_coupling_size_MHz": 2.87, "highest_NQR_line_MHz": 0.858}, "O8": {"Vzz_1e21_V_per_m2": 4.84, "asymmetry": 0.33, "isotope": "17O", "quadrupole_coupling_size_MHz": 3.0, "highest_NQR_line_MHz": 0.881}, "O9": {"Vzz_1e21_V_per_m2": 4.8, "asymmetry": 0.5, "isotope": "17O", "quadrupole_coupling_size_MHz": 2.97, "highest_NQR_line_MHz": 0.853}, "O10": {"Vzz_1e21_V_per_m2": 5.07, "asymmetry": 0.1, "isotope": "17O", "quadrupole_coupling_size_MHz": 3.14, "highest_NQR_line_MHz": 0.939}, "O11": {"Vzz_1e21_V_per_m2": 5.16, "asymmetry": 0.06, "isotope": "17O", "quadrupole_coupling_size_MHz": 3.19, "highest_NQR_line_MHz": 0.957}, "O12": {"Vzz_1e21_V_per_m2": 5.26, "asymmetry": 0.13, "isotope": "17O", "quadrupole_coupling_size_MHz": 3.26, "highest_NQR_line_MHz": 0.973}, "N1": {"Vzz_1e21_V_per_m2": -3.06, "asymmetry": 0.81, "Vzz_axis": "at 12° to its shortest bond (to W)", "isotope": "14N", "quadrupole_coupling_size_MHz": 1.51, "highest_NQR_line_MHz": 1.44}, "N2": {"Vzz_1e21_V_per_m2": 2.78, "asymmetry": 0.23, "Vzz_axis": "at 86° to its shortest bond (to W)", "isotope": "14N", "quadrupole_coupling_size_MHz": 1.37, "highest_NQR_line_MHz": 1.11}, "N3": {"Vzz_1e21_V_per_m2": -2.56, "asymmetry": 0.99, "isotope": "14N", "quadrupole_coupling_size_MHz": 1.27, "highest_NQR_line_MHz": 1.26}, "N4": {"Vzz_1e21_V_per_m2": 2.14, "asymmetry": 0.3, "Vzz_axis": "at 84° to its shortest bond (to W)", "isotope": "14N", "quadrupole_coupling_size_MHz": 1.06, "highest_NQR_line_MHz": 0.873}, "N5": {"Vzz_1e21_V_per_m2": 1.73, "asymmetry": 0.57, "Vzz_axis": "at 88° to its shortest bond (to W)", "isotope": "14N", "quadrupole_coupling_size_MHz": 0.855, "highest_NQR_line_MHz": 0.764}, "N6": {"Vzz_1e21_V_per_m2": -2.01, "asymmetry": 0.4, "Vzz_axis": "towards a neighbouring W", "isotope": "14N", "quadrupole_coupling_size_MHz": 0.994, "highest_NQR_line_MHz": 0.846}, "N7": {"Vzz_1e21_V_per_m2": 1.65, "asymmetry": 0.43, "Vzz_axis": "at 89° to its shortest bond (to W)", "isotope": "14N", "quadrupole_coupling_size_MHz": 0.815, "highest_NQR_line_MHz": 0.698}, "N8": {"Vzz_1e21_V_per_m2": 2.58, "asymmetry": 0.53, "Vzz_axis": "at 88° to its shortest bond (to W)", "isotope": "14N", "quadrupole_coupling_size_MHz": 1.28, "highest_NQR_line_MHz": 1.13}, "N9": {"Vzz_1e21_V_per_m2": 3.8, "asymmetry": 0.56, "Vzz_axis": "at 90° to its shortest bond (to W)", "isotope": "14N", "quadrupole_coupling_size_MHz": 1.88, "highest_NQR_line_MHz": 1.67}, "N10": {"Vzz_1e21_V_per_m2": -3.82, "asymmetry": 0.2, "Vzz_axis": "along b (towards a neighbouring W)", "isotope": "14N", "quadrupole_coupling_size_MHz": 1.89, "highest_NQR_line_MHz": 1.51}, "N11": {"Vzz_1e21_V_per_m2": 2.69, "asymmetry": 0.91, "Vzz_axis": "at 84° to its shortest bond (to W)", "isotope": "14N", "quadrupole_coupling_size_MHz": 1.33, "highest_NQR_line_MHz": 1.3}, "N12": {"Vzz_1e21_V_per_m2": 1.84, "asymmetry": 0.8, "Vzz_axis": "at 90° to its shortest bond (to W)", "isotope": "14N", "quadrupole_coupling_size_MHz": 0.909, "highest_NQR_line_MHz": 0.863}, "N13": {"Vzz_1e21_V_per_m2": 2.63, "asymmetry": 0.93, "Vzz_axis": "at 84° to its shortest bond (to W)", "isotope": "14N", "quadrupole_coupling_size_MHz": 1.3, "highest_NQR_line_MHz": 1.28}, "N14": {"Vzz_1e21_V_per_m2": 2.87, "asymmetry": 0.6, "Vzz_axis": "at 85° to its shortest bond (to W)", "isotope": "14N", "quadrupole_coupling_size_MHz": 1.42, "highest_NQR_line_MHz": 1.28}, "N15": {"Vzz_1e21_V_per_m2": 2.42, "asymmetry": 0.31, "Vzz_axis": "at 86° to its shortest bond (to W)", "isotope": "14N", "quadrupole_coupling_size_MHz": 1.2, "highest_NQR_line_MHz": 0.991}, "N16": {"Vzz_1e21_V_per_m2": 2.39, "asymmetry": 0.14, "Vzz_axis": "along b", "isotope": "14N", "quadrupole_coupling_size_MHz": 1.18, "highest_NQR_line_MHz": 0.929}, "N17": {"Vzz_1e21_V_per_m2": 2.84, "asymmetry": 0.66, "Vzz_axis": "at 87° to its shortest bond (to W)", "isotope": "14N", "quadrupole_coupling_size_MHz": 1.4, "highest_NQR_line_MHz": 1.28}, "N18": {"Vzz_1e21_V_per_m2": 0.91, "asymmetry": 0.33, "Vzz_axis": "at 79° to its shortest bond (to W)", "isotope": "14N", "quadrupole_coupling_size_MHz": 0.448, "highest_NQR_line_MHz": 0.373}, "N19": {"Vzz_1e21_V_per_m2": 3.03, "asymmetry": 0.32, "Vzz_axis": "at 86° to its shortest bond (to W)", "isotope": "14N", "quadrupole_coupling_size_MHz": 1.5, "highest_NQR_line_MHz": 1.24}, "N20": {"Vzz_1e21_V_per_m2": -2.53, "asymmetry": 0.37, "Vzz_axis": "towards a neighbouring W", "isotope": "14N", "quadrupole_coupling_size_MHz": 1.25, "highest_NQR_line_MHz": 1.05}, "N21": {"Vzz_1e21_V_per_m2": 1.25, "asymmetry": 0.15, "Vzz_axis": "at 76° to its shortest bond (to W)", "isotope": "14N", "quadrupole_coupling_size_MHz": 0.62, "highest_NQR_line_MHz": 0.488}, "N22": {"Vzz_1e21_V_per_m2": 1.67, "asymmetry": 0.3, "Vzz_axis": "at 89° to its shortest bond (to W)", "isotope": "14N", "quadrupole_coupling_size_MHz": 0.828, "highest_NQR_line_MHz": 0.683}, "N23": {"Vzz_1e21_V_per_m2": 1.78, "asymmetry": 0.33, "Vzz_axis": "at 89° to its shortest bond (to W)", "isotope": "14N", "quadrupole_coupling_size_MHz": 0.877, "highest_NQR_line_MHz": 0.73}, "N24": {"Vzz_1e21_V_per_m2": -1.05, "asymmetry": 0.9, "Vzz_axis": "towards a neighbouring W", "isotope": "14N", "quadrupole_coupling_size_MHz": 0.519, "highest_NQR_line_MHz": 0.506}}}, "ground_state": {"method": "r²SCAN", "program": "dft", "energy_above_hull_meV_per_atom": 13, "magnetic_order": "none"}, "notes_on_the_results": {"notes": ["By Löwdin's projections, N1's p orbital along the axis of Vzz holds 1.43 electrons, and the two across it 1.34 each on average; N10's p orbital along the axis of Vzz holds 1.44 electrons, and the two across it 1.31 each on average; N9's p orbital along the axis of Vzz holds 1.27 electrons, and the two across it 1.42 each on average. These counts move charge from anions to cations, so they compare only between sites with like neighbours, and to about 0.03 electron. In our tests an imbalance of under 0.2 electron followed the gradient poorly.", "We haven't compared a gradient at W1, W2, W3, W4, W5, W6, W7, W8, W9, W10, W11 and W12 with measurement, so the known error doesn't cover it.", "Where the asymmetry is near 1, Vzz's sign and axis say little.", "The remaining notes are on the crystal's structure and ground state.", "The crystal lies 13 meV per atom above another structure of this formula, one from OQMD in space group P1 too but with its atoms arranged differently.", "At its size, the gap in r²SCAN is typically 20 to 40% too narrow, by our tests, and can be under half the real one."]}, "run_times": {"this_property": ["r²SCAN single point with electric field gradients (60 atoms, 60 k-points): 92 s on 16 vCPUs (Intel Xeon).", "r²SCAN single point (60 atoms, 60 k-points): 2.6 min on 16 vCPUs (Intel Xeon).", "Together these used 66 vCPU-minutes."]}}